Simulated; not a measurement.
{"formula": "Nb2Se", "space_group": "P4/nmm", "property": "optical response and colour of a metal", "method": {"name": "r²SCAN+rVV10", "program": "dft", "known_error": "In our tests on 21 metals, its reflectance near 633 nm missed the measured one by 4 percentage points in the median, but by 19 to 28 in copper, TiN and AuAl₂, and in an earlier test by 38 in VN."}, "notes": ["The spectrum is that of independent particles, without local fields or spin–orbit coupling. The free electrons' damping isn't calculated, but taken as 0.1 eV. The transitions between bands are smeared by 0.1 eV, and their lifetimes, which would smooth peaks and dips, are left out.", "A reflectance is a flat surface's at normal incidence, and the colour is that of its mirror reflection in daylight. They and ε are means over polarisations. The film is free-standing and has that mean ε, and the sunlight is AM1.5G. The sphere is far smaller than the wavelength, and a value for a range is a mean over photon energy.", "Local fields would change ε most for light polarised perpendicular to its layers.", "The lowest plasmon is taken as the first energy at which ε₁ rises through zero with an ε₂ under 2, or under 5 if that zero is sharp. The strongest peak of energy loss can lie far higher. Over 8 eV ε₁ often grazes zero, so the plasmon can be many eV wide, and another zero could have counted. Its energy hasn't been tested against measurement."], "caution": "The crystal's structure or ground state is in some doubt; see the notes after the results.", "structure": {"origin_choice": 2, "cell": {"a": 3.389, "c": 9.931}, "sites": [["Nb", "2c", 0.25, 0.25, 0.076], ["Nb", "2c", 0.25, 0.25, 0.7565], ["Se", "2c", 0.25, 0.25, 0.3606]], "relaxed_in": "r²SCAN+rVV10", "starting_structure": "a calculated one from the Alexandria database"}, "values": {"unscreened_plasma_energy_of_free_electrons_eV": 2.97, "least_unscreened_plasma_energy_over_polarisations_eV": 2.05, "polarisation_of_plasmon_and_onset": "across c", "lowest_plasmon_eV": 21.5, "interband_onset_eV": null, "reflectance_percent": {"450 nm": 44, "550 nm": 49, "633 nm": 52, "650 nm": 53}, "permittivity_at_633_nm": {"ε1": 0.75, "ε2": 19}, "interband_ε2": {"0.5 eV": 57, "0.75 eV": 40, "1 eV": 41, "1.25 eV": 41, "1.5 eV": 28, "2 eV": 18, "3 eV": 14, "5 eV": 12}, "colour_CIELAB": {"L*": 76, "a*": 1, "b*": 5, "C*": 5}, "sunlight_absorbed_by_an_opaque_piece_percent": 44, "daylight_through_a_10_nm_film_percent": 27, "width_of_hyperbolic_range_eV": 0.0, "absorption_of_a_small_sphere_in_water_um2_per_um3": {"400 to 700 nm": 14, "700 to 1350 nm": 4.3}, "mean_interband_ε2_from_800_to_2500_nm": 40}, "ground_state": {"method": "r²SCAN+rVV10", "program": "dft", "energy_above_hull_meV_per_atom": 7, "magnetic_order": "none"}, "notes_on_the_results": {"notes": ["The free electrons' plasma energy is 2.97 eV (3.3 across c and 2.0 along c). The plasmon is given for light polarised across c, where the crystal conducts best. That polarisation's ε₁ first rises through zero at 0.85 eV, but with an ε₂ of 43 that is too damped to count as a plasmon. The lowest zero that is sharp, or has little loss, is the plasmon at 21.50 eV.", "Up to 8 eV, the mean ε₂ of the transitions between bands has a local peak of 51 at 1.1 eV. For light polarised across c, the ε₂ of the transitions between bands is already over 1 at 0.3 eV, the lowest energy that is looked at, so no onset is given. A clear window, in which it stays under 1 just above the plasmon, is looked for only where the plasmon lies under 5 eV.", "At 633 nm, by axis, ε is −1.4 + 19i across c and 5.0 + 19i along c. Depending on the polarisation, it reflects 54% across c and 49% along c, a contrast of 5 points.", "The absorption of a small sphere of it in water has no strong, clear peak between 0.5 and 5 eV, but rises to 43 μm² per μm³ by 5 eV. The sphere's plasmon needs ε₁ near −3.5 and a small ε₂.", "From 1.14 eV to 2.24 eV, ε₁ is negative for one polarisation and positive for another, and that is the widest of several such stretches. But to count as hyperbolic it has to be larger in size than ε₂ in both, and no such range is 0.05 eV wide. Within that stretch it comes nearest at 1.64 eV, where ε is −9.5 + 25i across c and 7.9 + 20i along c.", "The remaining notes are on the crystal's structure and ground state.", "The crystal lies 7 meV per atom above another structure of this formula, a measured one (COD 2106860) in space group C2/m."]}, "run_times": {"this_property": ["r²SCAN+rVV10 single point with independent-particle optics (6 atoms, 486 k-points, 54 empty bands): 6.1 min on 4 vCPUs (AMD EPYC)."]}}